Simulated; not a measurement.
{"formula": "Y2Ru2Si2C", "space_group": "C2/m", "property": "surface energy and work function", "of": {"face": "(0 0 1)", "termination": "Si, with Ru at 0.46 Å beneath it as cut"}, "method": {"name": "r²SCAN on a slab", "program": "dft", "known_error": "In our r²SCAN tests, work functions were 0.2 eV too low on average and up to 0.7 (37 faces of 16 crystals), and five elements' mean surface energies within 21% of measurement; compounds' are untested."}, "notes": ["The surface stress is rough: in our test on one face of a metal, it went from 0.8 to 1.9 N/m with the mesh and the thickness.", "The cut breaks 18.2 Y–Si (3.12 Å), 9.1 Ru–Ru (2.95 Å), 9.1 Ru–Si (2.42 Å) and 9.1 Y–Ru (3.24 Å) bonds per nm², for the two new faces together.", "The slab is bare and stoichiometric. A learned potential (PET-OMat) chose its cut and starting positions, from which r²SCAN relaxed it. A reconstruction may have been missed, and no other thickness was tried."], "values": {"surface_energy_J_per_m2": 2.01, "work_function_eV": 4.74, "tensile_surface_stress_averaged_over_directions_N_per_m": 1.0, "outer_atoms_move_out_from_slab_middle_A": {"Si": 0.01}}, "structure": {"cell": {"a": 10.899, "b": 4.033, "c": 6.868, "beta": 128.9}, "sites": [["Y", "4i", 0.4371, 0, 0.1711], ["Ru", "4i", 0.2048, 0, 0.3085], ["Si", "4i", 0.1545, 0, 0.6058], ["C", "2a", 0, 0, 0]], "relaxed_in": "r²SCAN", "starting_structure": "a calculated one, made by putting other elements into a structure from the Materials Project or the Crystallography Open Database and relaxing it with the learned potential PET-OMat", "slab": {"atoms": 21, "thickness_A": 16.0, "surface_cell": {"a": 4.03, "b": 5.81, "gamma": 110.3}}}, "ground_state": {"method": "r²SCAN", "program": "dft", "energy_above_hull_meV_per_atom": 0, "magnetic_order": "none"}, "notes_on_the_results": {"notes": ["Another cut of this face gives 2.09 J/m²."]}, "run_times": {"this_property": ["The learned potential PET-OMat, first guess at the structure, which DFT may not use (7 atoms): 11 s on 4 vCPUs (AMD EPYC).", "The learned potential PET-OMat, screening and relaxations of candidate slabs, 3 runs (at most 112 atoms): from 33 s (1 face) to 3.8 min (14 faces) on 16 vCPUs, summing to 5.0 min.", "r²SCAN relaxation in a fixed cell, 5 runs (cell with vacuum): from 55 s (21 atoms, 81 k-points, 6 steps) to 1.8 min (56 atoms, 27 k-points, 6 steps) on 16 vCPUs (Intel Xeon), summing to 6.5 min.", "r²SCAN single point, 10 runs: from 50 s (21 atoms, 196 k-points, cell with vacuum) to 2.5 min (56 atoms, 56 k-points, cell with vacuum) on 16 vCPUs (Intel Xeon), summing to 12 min.", "Together these used 6.2 vCPU-hours.", "These runs were for 5 cuts of its faces together."]}}